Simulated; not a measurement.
{"formula": "HfZrN2", "space_group": "P6_3/mmc", "property": "surface energy and work function", "of": {"face": "(0 0 0 1)", "termination": "half a plane of Zr, with N at 1.45 Å beneath it as cut"}, "method": {"name": "r²SCAN on a slab", "program": "dft", "known_error": "In our r²SCAN tests, work functions were 0.2 eV too low on average and up to 0.7 (37 faces of 16 crystals), and five elements' mean surface energies within 21% of measurement; compounds' are untested."}, "notes": ["The surface stress is rough: in our test on one face of a metal, it went from 0.8 to 1.9 N/m with the mesh and the thickness.", "The cut leaves half of one plane on each side, and a face that ends in a whole plane can have very different values.", "The cut breaks 34.0 Hf–Zr (3.26 Å), 34.0 Zr–N (2.35 Å) and 22.7 Zr–Zr (3.19 Å) bonds per nm², for the two new faces together.", "The slab is bare and stoichiometric. A learned potential (PET-OMat) chose its cut and starting positions, from which r²SCAN relaxed it. A reconstruction may have been missed, and no other thickness was tried.", "The values leave out spin–orbit coupling."], "caution": "The crystal's structure or ground state is in some doubt; see the notes after the results.", "values": {"surface_energy_J_per_m2": 3.04, "work_function_eV": 3.84, "tensile_surface_stress_averaged_over_directions_N_per_m": 0.2, "outer_atoms_move_out_from_slab_middle_A": {"Zr": -0.25}}, "structure": {"cell": {"a": 3.193, "c": 10.766}, "sites": [["Hf", "2a", 0, 0, 0], ["Zr", "2c", "1/3", "2/3", 0.25], ["N", "4f", "1/3", "2/3", 0.6151]], "relaxed_in": "r²SCAN", "starting_structure": "a calculated one from the Alexandria database", "slab": {"atoms": 16, "thickness_A": 10.8, "surface_cell": {"a": 3.19, "b": 5.53, "gamma": 90.0}}}, "ground_state": {"method": "r²SCAN", "program": "dft", "energy_above_hull_meV_per_atom": 0, "magnetic_order": "none"}, "notes_on_the_results": {"notes": ["The remaining notes are on the crystal's structure and ground state.", "The ground state's bands, in r²SCAN, touch or overlap only slightly, and that functional can close a real gap."]}, "run_times": {"this_property": ["The learned potential PET-OMat, first guess at the structure, which DFT may not use (8 atoms): 11 s on 4 vCPUs (AMD EPYC).", "The learned potential PET-OMat, screening and relaxations of candidate slabs, 3 runs (at most 112 atoms): from 23 s (1 face) to 2.8 min (13 faces) on 16 vCPUs (AMD EPYC), summing to 4.1 min.", "r²SCAN relaxation in a fixed cell, 4 runs (cell with vacuum): from 20 s (16 atoms, 84 k-points, 6 steps) to 2.0 min (64 atoms, 24 k-points, 6 steps) on 16 vCPUs (AMD EPYC), summing to 4.3 min.", "r²SCAN single point, 6 runs: from 23 s (16 atoms, 170 k-points, cell with vacuum) to 2.0 min (64 atoms, 45 k-points, cell with vacuum) on 16 vCPUs (AMD EPYC), summing to 5.3 min.", "r²SCAN single point, 2 runs (8 atoms): 86 s (2,448 k-points) and 1.9 min (2,125 k-points) on 4 vCPUs (AMD EPYC).", "Together these used 3.9 vCPU-hours.", "These runs were for 4 cuts of its faces together."]}}